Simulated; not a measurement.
{"material": "amorphous Ta₅₅Bi₃₅Ti₁₀ oxide", "family": "optical oxide films and glasses", "design": {"base": "Ta", "second": "Ti", "second_percent": 10, "third": "Bi", "third_percent": 35, "fourth": null, "fourth_percent": 0}, "nominal_atomic_percent": {"Bi": 11.29, "O": 67.74, "Ta": 17.74, "Ti": 3.23}, "method": "One cell of this glass, which learned potentials quenched from the melt and DFT then relaxed. One cell's values scatter about the glass's. Springs kept the hot anions from pairing. So fast a quench leaves more disorder than a real glass has, and the composition may really crystallise or unmix. VASP then calculated the cells in r²SCAN+rVV10 at one k-point, without spin. A cell counts as relaxed if no force is over 0.15 eV/Å. A learned potential proposes how the ions follow a strain or a field, and directions in which it slides are pinned. That can leave one cell's modulus a fifth too high. The moduli are Voigt's averages, an upper bound. Neighbours are counted within 1.32 times the cation's usual distance to its three nearest anions, and their means are over the cations. The mean bond length averages each kind of bond's median. The formation energy is from the elements' crystals and molecules, whose runs had their own cutoff and k-meshes, with no correction. The electrons' responses are plain r²SCAN's. ε∞ and the Born charges are from our DFT code, by perturbation theory on a 3×3×3 mesh, and the ions' part of κ from its r²SCAN+rVV10 forces at one k-point. For the charges and the ions' part, our DFT code first relaxed each cell's atoms and volume again, in r²SCAN+rVV10. ε∞, the other values and any relaxed structure shown are of the cells as VASP had relaxed them. The spectrum is VASP's, of independent electrons on a 2×2×2 mesh, with the empty bands raised by HSE06's shift. Tauc's line is fitted where α is 30,000 to 200,000 per cm, and no gap is given where it ends well below the cells' lowest transitions. The index is at 633 nm, from our DFT code's ε∞, with that spectrum's dispersion.", "check_against_measurements": {"summary": "Against measurements on dense films and bulk glasses of oxides and oxynitrides, this method's mean error, and its root-mean-square error in a change, were: density 1% low and 5% (45 cases); Young's modulus 18% low and 21% (29 cases); index 1% high and 3% (34 cases); dielectric constant κ 3% low and 37% (76 cases); Tauc gap 13% low and 23% (31 cases, and 1 with no value). Over amorphous materials of all sorts, they were 1% high and 2% for 50 bond lengths, and 1% high and 13% for 53 coordination numbers. No formation energy or thermal conductivity was compared. Those cases had ε∞, the Born charges and the forces from VASP, so the index and κ with our DFT code's haven't been compared with measurements.", "properties": {"density": {"bar": "met", "least_change_taken_as_resolved": "12%"}, "Young's modulus": {"bar": "missed, with an error in a change of 21% (23% among films), against a bar of 11% and 64% for predicting no change", "least_change_taken_as_resolved": "26%"}, "refractive index": {"bar": "missed, with an error in a change of 4.1% among films, against a bar of 3.5% and 19% for predicting no change", "least_change_taken_as_resolved": "7%"}, "dielectric constant κ": {"bar": "missed, with an error in a change of 37% (45% among films), against a bar of 15% and 90% for predicting no change", "least_change_taken_as_resolved": "57%"}, "Tauc gap": {"bar": "missed, with an error in a change of 23%, against a bar of 9% and 39% for predicting no change", "least_change_taken_as_resolved": "26%"}, "mean bond length": {"bar": "missed, with an error in a change of 2.7% among films, against a bar of 2% and 22% for predicting no change", "least_change_taken_as_resolved": "4%"}, "mean coordination number": {"bar": "missed, with an error in a change of 13% (15% among films), against a bar of 10% and 69% for predicting no change", "least_change_taken_as_resolved": "17%"}}}, "atoms_in_the_cell": {"Bi": 12, "O": 69, "Ta": 18, "Ti": 3}, "density_g_per_cm3": 7.393, "youngs_modulus_gpa": 66.52, "mean_coordination": 5.697, "mean_bond_length_angstrom": 2.095, "formation_energy_ev_per_atom": -2.565, "static_dielectric_constant": 23.581, "refractive_index": 2.161, "tauc_gap_ev": 4.311, "bulk_modulus_gpa": 55.169, "shear_modulus_gpa": 25.604, "electronic_dielectric_constant": 4.444, "hse06_gap_between_levels_at_gamma_ev": 4.337, "failures": [], "structure_from_the_learned_potential": {"cubic_cell_side_angstrom": 11.666, "positions_angstrom": {"Bi": [[0.038, 11.564, 4.039], [1.629, 1.175, 9.455], [8.337, 8.913, 1.221], [9.466, 0.457, 6.931], [5.867, 9.889, 9.679], [5.283, 11.612, 1.782], [7.164, 4.772, 4.862], [2.104, 8.173, 3.737], [11.583, 6.39, 7.783], [2.822, 2.44, 2.891], [10.487, 6.048, 2.897], [3.412, 6.243, 8.512]], "O": [[1.205, 10.037, 2.775], [3.523, 8.836, 9.773], [5.216, 5.622, 4.043], [3.139, 9.994, 5.873], [2.547, 5.87, 3.707], [11.601, 2.603, 9.878], [10.835, 4.471, 7.136], [10.749, 7.268, 6.109], [8.48, 11.013, 9.456], [3.411, 0.993, 1.35], [0.233, 7.525, 3.335], [3.634, 10.716, 3.142], [6.348, 1.622, 0.343], [3.777, 10.201, 0.61], [9.731, 4.508, 10.71], [9.031, 7.271, 3.929], [10.481, 9.448, 1.082], [7.902, 0.62, 4.442], [7.131, 1.177, 6.853], [11.089, 9.553, 9.631], [10.672, 1.716, 5.544], [6.097, 0.409, 9.9], [5.932, 3.258, 6.141], [9.428, 4.539, 4.185], [8.928, 8.453, 10.815], [1.037, 0.908, 2.125], [2.475, 2.458, 7.973], [9.379, 1.41, 11.251], [7.515, 6.205, 10.524], [3.753, 4.099, 1.897], [9.871, 9.429, 7.39], [1.994, 0.657, 4.674], [1.669, 5.862, 6.579], [5.54, 6.632, 9.1], [6.866, 2.944, 3.815], [4.717, 1.42, 3.63], [8.46, 3.395, 6.208], [7.519, 2.574, 9.78], [1.309, 8.51, 7.815], [9.293, 2.232, 8.211], [3.621, 1.822, 10.474], [11.262, 0.2, 8.137], [0.303, 4.172, 4.604], [0.267, 10.338, 5.825], [7.25, 4.75, 8.08], [9.15, 6.564, 1.102], [3.027, 3.464, 5.299], [8.033, 6.833, 6.597], [5.358, 2.579, 8.455], [5.708, 11.186, 4.934], [5.379, 4.194, 10.795], [7.411, 8.613, 8.607], [1.045, 10.804, 11.583], [6.89, 9.82, 2.832], [11.248, 7.153, 10.982], [9.345, 6.738, 8.906], [5.569, 8.121, 11.588], [1.684, 8.344, 0.28], [4.394, 1.247, 6.1], [3.855, 7.738, 7.166], [9.368, 9.897, 4.567], [3.734, 6.398, 11.176], [7.358, 9.061, 5.777], [7.555, 10.792, 0.341], [3.571, 7.588, 2.011], [1.935, 10.877, 8.241], [5.828, 5.9, 1.352], [4.223, 4.787, 7.331], [4.816, 10.381, 7.953]], "Ta": [[5.366, 2.296, 10.425], [10.315, 3.6, 5.599], [6.28, 1.606, 4.991], [0.01, 9.077, 11.398], [3.68, 11.479, 4.893], [9.508, 6.412, 10.93], [9.148, 8.164, 5.578], [3.611, 8.31, 0.011], [2.077, 11.152, 1.475], [3.235, 9.41, 7.752], [7.454, 6.604, 8.39], [3.95, 2.978, 6.975], [7.445, 10.396, 4.472], [0.173, 10.079, 7.654], [5.663, 6.054, 11.139], [9.801, 2.731, 10.027], [7.288, 2.843, 7.827], [4.279, 5.766, 2.517]], "Ti": [[9.075, 9.384, 9.164], [1.893, 4.888, 5.104], [7.671, 0.568, 10.989]]}}, "structure_relaxed_by_dft": {"cubic_cell_side_angstrom": 11.635, "positions_angstrom": {"Bi": [[11.609, 11.535, 4.045], [1.599, 1.143, 9.421], [8.162, 8.729, 1.17], [9.44, 0.422, 6.969], [5.796, 9.837, 9.743], [5.147, 11.548, 1.74], [7.175, 4.823, 4.851], [2.137, 8.222, 3.829], [11.544, 6.346, 7.828], [2.744, 2.407, 2.883], [10.515, 6.09, 2.941], [3.374, 6.226, 8.446]], "O": [[1.14, 9.983, 2.79], [3.477, 8.769, 9.699], [5.228, 5.71, 4.074], [3.144, 9.967, 5.833], [2.558, 5.904, 3.738], [11.569, 2.551, 9.88], [10.875, 4.4, 7.159], [10.621, 7.172, 6.163], [8.607, 11.099, 9.299], [3.284, 0.946, 1.325], [0.221, 7.538, 3.689], [3.612, 10.623, 3.123], [6.322, 1.568, 0.344], [3.608, 10.171, 0.532], [9.679, 4.435, 10.691], [8.985, 7.322, 3.908], [10.331, 9.281, 1.26], [7.942, 0.704, 4.404], [7.152, 1.202, 6.783], [11.114, 9.499, 9.534], [10.637, 1.703, 5.527], [6.116, 0.408, 9.814], [5.945, 3.271, 6.119], [9.454, 4.603, 4.204], [9.232, 8.478, 10.787], [0.912, 0.889, 2.089], [2.472, 2.417, 7.925], [9.337, 1.356, 11.275], [7.496, 6.36, 10.552], [3.778, 4.092, 1.959], [9.867, 9.426, 7.337], [2.011, 0.679, 4.618], [1.697, 5.794, 6.637], [5.519, 6.641, 9.082], [6.811, 3.004, 3.764], [4.667, 1.416, 3.549], [8.459, 3.441, 6.189], [7.528, 2.552, 9.758], [1.33, 8.44, 7.734], [9.288, 2.234, 8.174], [3.626, 1.857, 10.453], [11.328, 0.219, 8.105], [0.344, 4.152, 4.593], [0.329, 10.294, 5.789], [7.228, 4.755, 8.086], [9.138, 6.48, 1.102], [3.064, 3.459, 5.259], [7.925, 6.907, 6.591], [5.364, 2.555, 8.42], [5.736, 11.193, 4.802], [5.424, 4.205, 10.76], [7.435, 8.633, 8.738], [0.775, 10.738, 11.576], [7.046, 9.868, 2.752], [11.272, 6.999, 10.966], [9.322, 6.63, 8.876], [5.456, 8.125, 11.561], [1.541, 8.353, 0.251], [4.436, 1.244, 6.046], [3.89, 7.689, 7.064], [9.433, 9.943, 4.595], [3.674, 6.36, 11.113], [7.378, 9.149, 5.761], [7.46, 10.61, 0.128], [3.507, 7.566, 1.962], [1.997, 10.818, 8.206], [5.808, 5.928, 1.361], [4.246, 4.758, 7.307], [4.88, 10.301, 7.885]], "Ta": [[5.374, 2.306, 10.4], [10.33, 3.59, 5.596], [6.278, 1.641, 4.931], [11.399, 8.976, 11.385], [3.688, 11.449, 4.851], [9.503, 6.321, 10.903], [9.132, 8.189, 5.578], [3.449, 8.252, 0.025], [1.906, 11.079, 1.424], [3.294, 9.354, 7.726], [7.418, 6.615, 8.389], [3.964, 2.95, 6.955], [7.524, 10.457, 4.419], [0.249, 10.038, 7.625], [5.618, 6.082, 11.118], [9.756, 2.658, 10.025], [7.295, 2.853, 7.794], [4.266, 5.773, 2.55]], "Ti": [[9.116, 9.426, 9.11], [1.922, 4.881, 5.116], [7.633, 0.54, 10.945]]}}, "run_times": ["r²SCAN response to a field in our DFT code, 8 runs (99 to 103 atoms): 44 to 66 s each on one H100.", "r²SCAN+rVV10 relaxation in our DFT code, 4 runs (99 to 103 atoms): 78 to 154 s each on 8 vCPUs (AMD EPYC, Intel Xeon).", "r²SCAN+rVV10 force constants in our DFT code, along moves proposed by the learned potential PET-MAD-S 1.6, 4 runs (99 to 103 atoms): 182 to 246 s each on 8 vCPUs (AMD EPYC)."]}